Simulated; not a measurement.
{"formula": "Cs3LiPu2S6", "space_group": "C2/m", "property": "effective masses", "method": {"name": "r²SCAN+rVV10 without spin–orbit coupling or phonons, as the bare bands' conductivity masses, averaged over each edge's carriers at 300 K", "program": "The DFT code and BoltzTraP2 26.3.1"}, "notes": ["A carrier's mass is the harmonic mean over directions.", "The distance to the next band is the least at one k-point, among the states within 0.1 eV of the edge.", "The masses are averaged over magnetic domains.", "A density-of-states mass is that of one band with both spins which would hold as many carriers.", "The moments are held in their order, which a real crystal may have lost at 300 K. Another order, even of nearly the same energy, can halve or double a heavy mass.", "Values are capped at 50 mₑ. A heavier mass is only rough, and the interpolation's noise can make it far too light.", "In reality an actinide's 5f bands are much changed by spin–orbit coupling and by correlation, which are left out, so the figures for any edge that is made of them are only a rough guide.", "Coordinates of k are in the reciprocal axes of the conventional cell.", "The remaining notes are on the crystal's structure and ground state.", "A partly filled 5f shell has several states in r²SCAN, and a calculation can end in one that is up to 0.1 eV per atom above the lowest, with another gap and another ranking of the magnetic orders.", "r²SCAN puts the filled 5f levels of plutonium too high and the empty ones too low, so the real gap may be much wider than r²SCAN's.", "With spin–orbit coupling a gap in r²SCAN+rVV10 is usually too narrow, so it needn't be nearer the real one than the gap without.", "r²SCAN+rVV10 can choose the wrong magnetic order, or give one to a crystal that really has none."], "caution": "Some of these results are doubtful; see the notes after them.", "values": {"electron_mass_mₑ": 13, "electron_masses_by_direction_mₑ": {"along a": 7.7, "along b": 11, "normal to the ab plane": "over 50"}, "electron_density_of_states_mass_mₑ": 9.6, "effective_density_of_conduction_states_at_300_K_per_cm3": 7.5e+20, "conduction_bottom_at": "Γ", "distance_to_the_next_conduction_band_of_its_spin_eV": 0.03, "distance_to_the_conduction_bottom_of_the_other_spin_eV": 1.3, "hole_mass_mₑ": 6.7, "hole_masses_by_direction_mₑ": {"along b": 4.2, "at 13° from a": 8.1, "at 13° from the normal to the ab plane": 12}, "hole_density_of_states_mass_mₑ": 4.2, "effective_density_of_valence_states_at_300_K_per_cm3": 2.2e+20, "valence_top_at": "Γ", "distance_to_the_next_valence_band_of_its_spin_eV": 0.03, "distance_to_the_valence_top_of_the_other_spin_eV": 0.72}, "structure": {"cell": {"a": 7.011, "b": 12.291, "c": 8.286, "beta": 106.42}, "sites": [["Cs", "2a", 0, 0, 0], ["Cs", "4g", 0, 0.3429, 0], ["Li", "2d", 0, 0.5, 0.5], ["Pu", "4h", 0, 0.1669, 0.5], ["S", "4i", 0.2112, 0, 0.6755], ["S", "8j", 0.2363, 0.3235, 0.6835]], "relaxed_in": "r²SCAN+rVV10", "starting_structure": "a calculated one from the Alexandria database"}, "ground_state": {"method": "r²SCAN+rVV10", "program": "dft", "energy_above_hull_meV_per_atom": 29, "magnetic_order": "ferromagnetic", "kind_of_order_is_decided_in_this_method": false}, "notes_on_the_results": {"notes": ["Electrons, whose edge lies at Γ: 7.67 mₑ along a, 10.6 along b and 300 normal to the ab plane, with a harmonic mean of 13.1. Their density-of-states mass, that of one band with both spins which would hold as many carriers as all their valleys do, is 9.60 mₑ. At the edge's own wavevector, the next band of its spin lies 0.08 eV higher. Among the states within 0.1 eV of the edge, that vertical distance falls to about 0.03 eV. The other spin's edge lies about 1.30 eV higher.", "HSE06 puts the valence top at zone-boundary point k = (0.5, 0.5, 0), so the holes' masses may differ from these.", "The gap of these bands, 0.64 eV, is well under HSE06's, 1.73, so their edges may be other states than the real ones, or have other shapes.", "The remaining notes are on the crystal's structure and ground state.", "The ground state's moments on plutonium are the spins alone, without the orbital moments that spin–orbit coupling brings. The real moments on plutonium, and their order, may be quite different, or they may vanish.", "The magnetic order is undecided, since an order that lay near or below parallel spins in rougher runs has no final run on this structure.", "A distortion to a lower symmetry strains the crystal by up to 0.8% and shifts atoms by up to 0.01 Å, which is averaged out in the structure that is given."], "on_the_method": {"known_error": "We have no test on magnets or on bands as narrow as its electrons' and holes', whose masses depend strongly on the functional, and whose real carriers often hop as small polarons."}}, "run_times": {"this_property": ["r²SCAN+rVV10 single point with band energies, 5 runs (12 atoms, 140 k-points, spin-polarised): from 89 s (bands at 320 k-points) to 3.4 min (bands at 305 k-points) on 16 vCPUs, summing to 10 min.", "BoltzTraP2, band interpolation and Boltzmann transport (12 atoms, 9 bands, 627 irreducible k-points): 9 s on 4 vCPUs (Intel Xeon).", "Together these used 2.7 vCPU-hours."]}}